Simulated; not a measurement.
{"material": "amorphous Ge₂₀Si₁₃Te₆₇", "family": "selector and phase-change alloys", "design": {"base": "Te", "second": "Si", "second_percent": 13, "third": "Ge", "third_percent": 20, "fourth": null, "fourth_percent": 0}, "nominal_atomic_percent": {"Ge": 20.0, "Si": 13.0, "Te": 67.0}, "method": "One cell of this glass, which learned potentials quenched from the melt and DFT then relaxed. One cell's values scatter about the glass's. The melts were cooled under a load, which was chosen to bring six trial glasses near their measured densities. So fast a quench leaves more disorder than a real glass has, and the composition may really crystallise or unmix. VASP then calculated the cells in r²SCAN+rVV10 at one k-point, without spin. A cell counts as relaxed if no force is over 0.15 eV/Å. A learned potential proposes how the ions follow a strain or a field, and directions in which it slides are pinned. That can leave one cell's modulus a fifth too high. The moduli are Voigt's averages, an upper bound. Neighbours are counted within 0.4 Å of the sum of their covalent radii but not across four-membered rings, and their means are over the atoms. The mean bond length averages each kind of bond's median. The formation energy is from the elements' crystals and molecules, whose runs had their own cutoff and k-meshes, with no correction. The electrons' responses are plain r²SCAN's. The spectrum is of independent electrons on a finer mesh, with the empty bands raised by HSE06's shift. Tauc's line is fitted where α is 100,000 to 400,000 per cm. The index is at 1550 nm, from that spectrum alone. The index leaves out the defects' absorption, below the Tauc gap or under 0.25 eV in r²SCAN. A nearly gapless cell's index can be a fifth from the others'.", "check_against_measurements": {"summary": "Against measurements on chalcogenide films and glasses, this method's mean error, and its root-mean-square error in a change, were: density 3% low and 4% (32 cases, and 1 with no value); Young's modulus 14% low and 20% (32 cases); index 7% high and 11% (18 cases); dielectric constant κ 4% high and 24% (8 cases, and 2 with no value); Tauc gap 22% low and 29% (27 cases). Over amorphous materials of all sorts, they were 1% high and 2% for 50 bond lengths, and 1% high and 13% for 53 coordination numbers. Between like materials the Tauc gap did no better than predicting no change. There were too few cases to judge dielectric constant κ. No formation energy or thermal conductivity was compared.", "properties": {"density": {"bar": "met", "least_change_taken_as_resolved": "10%"}, "Young's modulus": {"bar": "missed, with an error in a change of 20%, against a bar of 13% and 44% for predicting no change", "least_change_taken_as_resolved": "22%"}, "refractive index": {"bar": "missed, with an error in a change of 11%, against a bar of 3.5% and 22% for predicting no change", "least_change_taken_as_resolved": "13%"}, "mean bond length": {"bar": "missed, with an error in a change of 2.7% among films, against a bar of 2% and 22% for predicting no change", "least_change_taken_as_resolved": "4%"}, "mean coordination number": {"bar": "missed, with an error in a change of 13% (15% among films), against a bar of 10% and 69% for predicting no change", "least_change_taken_as_resolved": "17%"}}, "failed": {"Tauc gap, between like materials": "an error in a change of 29%, against a bar of 9% and 24% for predicting no change"}}, "atoms_in_the_cell": {"Ge": 20, "Si": 13, "Te": 67}, "density_g_per_cm3": 5.056, "youngs_modulus_gpa": 20.987, "mean_coordination": 2.72, "mean_bond_length_angstrom": 2.667, "formation_energy_ev_per_atom": 0.039, "bulk_modulus_gpa": 15.682, "shear_modulus_gpa": 8.218, "failures": [], "structure_from_the_learned_potential": {"cubic_cell_side_angstrom": 14.906, "positions_angstrom": {"Ge": [[8.01, 6.324, 9.821], [10.545, 1.055, 7.135], [11.697, 11.337, 14.655], [8.709, 6.895, 2.741], [9.205, 5.509, 6.172], [7.431, 10.422, 3.843], [12.77, 13.26, 6.394], [11.948, 13.196, 13.0], [7.787, 8.833, 6.687], [6.669, 13.363, 5.958], [5.875, 3.171, 13.423], [4.124, 5.246, 3.741], [4.813, 13.573, 2.457], [1.481, 3.874, 8.746], [3.088, 8.023, 1.608], [3.565, 8.407, 9.785], [7.983, 12.152, 0.363], [9.119, 4.764, 3.824], [0.796, 9.884, 12.093], [14.76, 9.112, 0.975]], "Si": [[6.839, 0.703, 5.133], [13.906, 10.303, 8.362], [0.833, 7.163, 7.585], [14.063, 13.958, 0.386], [14.724, 6.9, 9.687], [3.26, 1.242, 6.956], [10.395, 4.64, 0.394], [0.519, 7.637, 3.964], [2.819, 2.696, 10.321], [8.916, 12.931, 11.513], [6.8, 9.729, 9.936], [9.423, 3.458, 11.937], [2.851, 3.71, 0.958]], "Te": [[5.37, 11.885, 0.253], [10.271, 8.896, 3.251], [6.452, 7.414, 3.881], [1.132, 0.13, 1.521], [7.068, 3.589, 2.849], [1.234, 3.62, 13.932], [9.397, 10.022, 14.882], [11.345, 4.105, 2.704], [12.681, 0.991, 14.408], [12.408, 4.897, 13.796], [14.807, 13.928, 4.942], [2.952, 5.836, 7.737], [8.964, 14.045, 13.81], [5.992, 7.665, 11.207], [14.023, 4.494, 9.727], [9.085, 9.199, 9.122], [14.213, 6.331, 5.754], [10.803, 1.558, 10.901], [4.61, 1.94, 0.857], [5.31, 9.86, 7.925], [10.76, 14.272, 5.017], [14.621, 12.468, 9.42], [0.973, 2.252, 6.774], [5.103, 11.777, 4.561], [12.669, 12.486, 1.929], [13.095, 1.015, 4.021], [12.128, 2.996, 6.186], [10.584, 5.69, 11.768], [6.91, 6.196, 7.272], [3.38, 10.586, 11.489], [5.75, 0.778, 12.191], [2.983, 13.671, 7.399], [14.399, 9.907, 3.436], [8.062, 2.115, 6.817], [2.275, 12.706, 2.5], [8.636, 0.082, 10.013], [1.395, 7.241, 11.592], [9.046, 2.717, 14.344], [12.804, 8.99, 14.216], [1.321, 9.638, 7.508], [6.706, 11.721, 11.539], [7.278, 3.724, 10.724], [1.132, 0.974, 10.884], [4.461, 1.53, 4.725], [10.985, 11.626, 11.084], [3.011, 7.782, 4.451], [3.57, 14.686, 13.554], [7.941, 0.882, 2.858], [14.638, 12.781, 13.155], [12.575, 14.334, 8.703], [8.945, 12.277, 6.528], [10.488, 7.825, 5.851], [4.721, 2.312, 8.717], [8.753, 6.557, 0.188], [12.288, 10.724, 6.492], [10.731, 4.709, 8.055], [5.938, 9.395, 1.66], [1.752, 3.776, 3.2], [14.074, 2.932, 0.967], [8.653, 12.678, 2.776], [0.444, 6.614, 1.632], [4.439, 5.728, 0.962], [12.758, 8.468, 9.698], [5.581, 13.548, 8.294], [2.834, 13.558, 11.046], [3.63, 4.292, 12.099], [1.94, 9.978, 14.57]]}}, "structure_relaxed_by_dft": {"cubic_cell_side_angstrom": 15.044, "positions_angstrom": {"Ge": [[8.318, 6.302, 9.727], [10.738, 1.208, 7.21], [11.667, 11.503, 14.869], [8.663, 7.057, 2.668], [9.227, 5.386, 6.13], [7.403, 10.831, 3.682], [12.883, 13.399, 6.454], [11.867, 13.324, 13.182], [8.042, 8.832, 6.684], [6.832, 13.608, 6.124], [5.962, 3.084, 13.554], [4.591, 5.413, 3.589], [4.767, 14.111, 2.742], [1.5, 3.851, 8.945], [2.716, 7.989, 1.478], [3.9, 8.263, 9.905], [7.868, 12.459, 0.159], [8.971, 4.86, 3.721], [0.893, 9.788, 12.068], [14.45, 9.025, 1.022]], "Si": [[6.948, 0.798, 5.252], [14.072, 10.415, 8.499], [0.871, 7.212, 7.806], [14.273, 14.012, 0.577], [14.85, 6.918, 9.893], [3.391, 1.217, 7.16], [10.39, 4.808, 0.352], [0.425, 7.738, 4.03], [2.994, 2.771, 10.504], [8.995, 13.03, 11.418], [7.023, 9.73, 10.001], [9.579, 3.422, 12.012], [2.86, 3.786, 0.971]], "Te": [[5.163, 12.561, 0.411], [10.396, 8.898, 3.206], [6.358, 7.765, 3.674], [1.128, 0.196, 1.711], [6.888, 3.658, 2.739], [1.195, 3.672, 14.115], [9.359, 10.301, 0.087], [11.265, 4.207, 2.661], [13.116, 0.794, 14.299], [12.478, 5.128, 13.999], [14.87, 14.134, 4.909], [2.985, 5.83, 7.905], [9.241, 14.21, 13.678], [6.332, 7.596, 11.232], [14.15, 4.489, 9.832], [9.292, 9.282, 9.082], [14.408, 6.415, 5.919], [10.801, 1.452, 10.911], [4.496, 1.897, 0.741], [5.328, 9.811, 8.13], [10.805, 14.395, 5.129], [14.785, 12.646, 9.48], [1.029, 2.092, 7.069], [5.213, 12.134, 4.675], [12.696, 12.625, 2.018], [13.123, 1.042, 3.992], [12.326, 3.036, 6.054], [10.833, 5.634, 11.819], [6.995, 6.254, 7.255], [3.611, 10.284, 11.983], [5.815, 0.636, 12.312], [3.17, 13.794, 7.602], [14.326, 9.952, 3.466], [8.221, 2.295, 6.825], [2.435, 12.782, 2.286], [8.598, 0.046, 9.932], [1.147, 7.133, 11.999], [9.332, 2.719, 14.442], [12.552, 9.065, 14.332], [1.368, 9.689, 7.725], [6.904, 11.646, 11.693], [7.406, 3.855, 10.881], [1.629, 0.801, 11.296], [4.556, 1.7, 4.94], [11.109, 11.733, 11.161], [2.923, 8.087, 4.213], [3.419, 14.8, 13.376], [7.87, 0.752, 2.872], [15.032, 12.612, 13.675], [12.75, 14.483, 8.802], [9.08, 12.41, 6.555], [10.571, 7.769, 5.797], [4.863, 2.373, 8.862], [8.614, 6.608, 0.122], [12.427, 10.832, 6.64], [10.887, 4.783, 7.993], [5.713, 9.849, 1.685], [1.846, 3.972, 3.228], [14.305, 2.758, 0.989], [8.77, 13.014, 2.554], [0.267, 6.548, 1.716], [4.401, 5.884, 0.865], [12.933, 8.552, 9.841], [5.77, 13.592, 8.493], [3.149, 12.901, 11.144], [3.782, 4.354, 12.263], [1.387, 10.305, 14.795]]}}, "run_times": ["melt and quench on a learned NEP in LAMMPS, and an anneal on PET-MAD-S 1.6, 6 runs (100 atoms): 839 to 873 s each on 4 vCPUs (AMD EPYC).", "r²SCAN+rVV10 relaxation in VASP, 6 runs (100 atoms): 445 to 3,018 s each on 16 vCPUs (AMD EPYC, Intel Xeon).", "r²SCAN response to a field in VASP, 4 runs (100 atoms): 1,345 to 2,995 s each on 16 vCPUs (AMD EPYC, Intel Xeon).", "r²SCAN+rVV10 force constants in VASP, 4 runs (100 atoms): 642 to 947 s each on 16 vCPUs (AMD EPYC, Intel Xeon).", "r²SCAN+rVV10 elastic constants in VASP, 6 runs (100 atoms): 1,178 to 1,995 s each on 16 vCPUs (AMD EPYC, Intel Xeon).", "HSE06 levels in VASP, 4 runs (100 atoms): 143 to 317 s each on 16 vCPUs (AMD EPYC, Intel Xeon).", "r²SCAN optical spectrum in VASP, 4 runs (100 atoms): 488 to 736 s each on 16 vCPUs (AMD EPYC, Intel Xeon)."]}